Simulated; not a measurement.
{"formula": "FePt", "space_group": "P4/mmm", "property": "dilute substitutional solute", "of": {"solute": "Zr"}, "method": {"name": "r²SCAN supercell, relaxed in a fixed cell and corrected for its strain", "program": "dft", "known_error": "In pure non-magnetic metals, plain r²SCAN missed 22 measured heats of solution by 0.13 eV on average and up to 0.5, 32 changes of volume by 0.6 Å³ and up to 3.8, with transition metals' the worst, and 18 bindings with a vacancy by 0.07 eV and up to 0.2, and all three heats at saturation were 0.3 to 0.7 eV too high; no compound was checked; no magnet was checked in this functional."}, "notes": ["Those differ slightly, which adds to the error of any difference between the runs, and can by itself fail a check.", "One atom of Zr took the place of one of Fe or Pt in a ferromagnetic supercell of 64 atoms that repeats every 10.7 Å, and the atoms were relaxed in the fixed cell. Each of two unlike sites was calculated.", "No site between the atoms was calculated. Each relaxation kept its starting symmetry, so a lower form with less would have been missed. Zero-point motion and the entropy of vibrations are left out.", "The values leave out spin–orbit coupling.", "The remaining notes are on the crystal's structure and ground state.", "r²SCAN can give a metal moments that are too large, or that the real one lacks, and can choose the wrong order."], "values": {"replaces": "Fe", "heat_of_solution_from_its_element_eV": -2.05, "chemical_potential_of_the_replaced_atom_for_that_heat_from_its_element_eV": -0.43, "heat_of_solution_at_saturation_eV": 0.96, "change_of_volume_Å3_per_solute_atom": 8.3, "solute_moment_μB": -0.2}, "structure": {"cell": {"a": 2.732, "c": 3.726}, "sites": [["Fe", "1a", 0, 0, 0], ["Pt", "1d", 0.5, 0.5, 0.5]], "relaxed_in": "r²SCAN", "starting_structure": "a measured one from the Crystallography Open Database"}, "ground_state": {"method": "r²SCAN", "program": "dft", "energy_above_hull_meV_per_atom": 0, "magnetic_order": "ferromagnetic"}, "notes_on_the_results": {"notes": ["Its heat of solution on Fe is −2.05 eV, counted from ω-Zr (space group P6/mmm, lower in r²SCAN than its usual form), so dissolving it gives off heat. That is for the growth of the host that favours the solute most, with a chemical potential, counted from the element at 0 K, of −0.43 eV for Fe, in equilibrium with solid Fe₃Pt₅ from Alexandria. It would be −0.43 eV on Pt, in the growth that favours each. So those differences aren't site preferences. In a growth in which the host is poorest in Fe, the Zr prefers the site of Fe to that of Pt by 1.98 eV. In a growth in which the host is poorest in Pt, the Zr prefers the site of Fe to that of Pt by 1.26 eV. At saturation the heat on Fe is 0.96 eV, with chemical potentials, counted from the elements at 0 K, of −2.65 eV for Zr and −0.07 eV for Fe, in equilibrium with solid Fe₃Pt from Alexandria and solid ZrPt₃ from the Materials Project. That heat depends on how stable solid Fe₃Pt really is, for which only a predicted structure was used. The higher that is, the less dissolves.", "Relaxing moves the nearest atoms: 8 Pt by 0.04 Å outwards on average; 4 Fe by 0.12 Å outwards on average. By the cell's stress and the host's bulk modulus, each atom of Zr would swell the crystal by 8.3 Å³, or 60% of a mean atom's volume. For the fixed cell's strain, 0.03 eV has been taken off its energy there. The Zr has a moment of 0.19 μB, against the host's. It changes the crystal's net moment by −4.74 μB."]}, "run_times": {"this_property": ["Choice of a supercell: 3 s on 16 vCPUs (Intel Xeon).", "r²SCAN single point, 3 runs (2 atoms, 6,144 k-points, spin-polarised): 12 to 16 s each on 4 vCPUs (AMD EPYC), summing to 43 s.", "r²SCAN single point, 6 runs (64 atoms, spin-polarised): from 44 s (16 k-points) to 3.1 min (192 k-points) on 16 vCPUs (AMD EPYC), summing to 11 min.", "r²SCAN relaxation in a fixed cell, 5 runs (64 atoms, 16 k-points, spin-polarised): from 40 s (5 steps) to 2.5 min (7 steps) on 16 vCPUs (AMD EPYC), summing to 6.0 min.", "r²SCAN single point (64 atoms, 16 k-points, spin-polarised): 2.5 min on 16 vCPUs (AMD EPYC).", "Together these used 5.3 vCPU-hours.", "Its runs, timed or not, include those on the perfect crystal, but not any shared ones behind its elements' energies and its competing phases."]}}